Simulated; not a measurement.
{"fragment": "cyclo[CH(Si)CHCHCHCH]", "formula": "SiC5H5", "face": "NbSi₂(10-12)", "about": "Part of a network of reactions for the thermal atomic layer deposition of NbSi2 on itself. The slab was cut from the crystal at rev-vdW-DF2's lattice (a = 4.810, c = 6.607 Å), and is 7.6 Å thick, with its lowest 52% of atoms held and Si outermost. In rev-vdW-DF2 it had the lowest surface energy, by only 1 to 3%, of 24 endings of 6 low-index faces that aren't polar, each in its smallest cell, at chemical potentials midway between those of the film's equilibria with its two neighbouring solids. In rev-vdW-DF2's tests of this slab with Cl, CO and an adatom, a finer k-mesh than the energies' moved an energy of adsorption by up to 0.006 eV (0.5%), a wider cell (where the site was the same) by 0.01 eV (1.0%), and more held layers by 0.03 eV (2.5%), where the percentages are of those energies' mean size.", "method": "Plane-wave PAW DFT. rev-vdW-DF2 made the structures and vibrations, from starts that learned potentials proposed, and r²SCAN+rVV10, optB88-vdW and RPBE are single points on those structures. optB88-vdW is close kin to rev-vdW-DF2, so their agreement shows little, and RPBE has no dispersion, so it binds large fragments too weakly. A star marks what is adsorbed. Each fragment is alone in its cell on a clean face, where a film that grows is crowded and rough. Energies are electronic, with no zero-point energy unless they say so. The slab is Nb27Si60, with its lowest 45 atoms held, in a cell of 1.53 nm² by 25 Å, with a dipole correction. Its k-mesh is 2×2 shifted for structures and 3×3 shifted for energies, which are extrapolated from a Gaussian smearing of 0.2 eV. Each energy had a search for lower electronic states. rev-vdW-DF2's also tested for a magnet, and the other methods have spin only where it found one. Free molecules and solids were relaxed in rev-vdW-DF2 too, in cells and meshes of their own, and each method has one cutoff for them and the slab. Atoms count as bonded within 1.22 times the sum of their covalent radii plus 0.1 Å, and hollows of different stacking aren't told apart. Wavenumbers are with the slab held still, so by the reduced mass the stretch of a bond to one of its atoms is too low, by up to about half where that atom is much the lighter.", "search": "The learned potential PET-MAD relaxed 112 starts, which were made by docking it at random sites. It then tried 96 changes to the lowest. Another learned potential relaxed 144 more starts. DFT relaxed 5 of the proposed structures.", "known_errors": ["Against 9 binding energies of H, O and small molecules on Ru, Rh and Ir, derived from measurements, the mean absolute error was 0.33 eV (29% of the mean size) in rev-vdW-DF2, 0.49 (43%) in r²SCAN+rVV10, 0.33 (29%) in optB88-vdW and 0.29 (25%) in RPBE. In rev-vdW-DF2, all of them were too strong. RPBE's error is mostly that of NH₃ and two alkanes, which it binds too weakly or not at all. In rev-vdW-DF2, 7 differences between them of over 0.2 eV (0.61 on average) were 25% off, and 100% had the right sign. So rev-vdW-DF2 missed our pass mark (0.2 eV and 25%, with differences under 50% off and 85% right in sign). Trends between faces are barely tested. No measured case had a halogen, a precursor or a large ligand, or was on Mo or a compound.", "A random 75 early fragments were searched again, about three times as hard and from another seed. In rev-vdW-DF2 that found a state over 0.1 eV lower (3% of a mean formation energy) in 6 of them, by at most 0.8 eV. The larger ones among them had had about 50 to 65 starts on PET-MAD, where later ones have 112."], "first_starts_that_became_something_else_on_PET-MAD": {"[CH]1[CH][CH]2[Si][CH]2[CH]1*": 11, "[CH]1[CH]2[CH]3[CH]4[CH]1[Si]234*": 5, "[CH]1[CH][CH]2[CH]3[CH]1[Si]23*": 4, "(Cp)* + Si*": 3, "others": 5}, "formation_energy_eV": {"reaction": "SiH4(g) + 5 CH4(g) → cyclo[CH(Si)CHCHCHCH]* + 9.5 H2(g)", "rev-vdW-DF2": 4.51, "r²SCAN+rVV10": 5.31, "optB88-vdW": 4.69, "RPBE": 6.28, "range": "1.77 eV, 34% of their mean size (0.80 eV without RPBE)", "signs": "agree"}, "in_rev-vdW-DF2": {"bonded": "Si to 2 Nb and 3 Si; C to 1 Si (×2)", "bonds_to_the_slab_Å": {"Si1–Si(s)": [2.44, 2.5, 2.89], "Si1–Nb(s)": [2.63, 2.66], "C4–Si(s)": [2.04], "C10–Si(s)": [2.05]}, "own_bonds_Å": {"Si1–C2": 1.93, "C2–C4": 1.56, "C4–C6": 1.48, "C6–C8": 1.36, "C2–C10": 1.55, "C8–C10": 1.48}, "bader_charge_e": -1.05, "bader_charges_e": {"Si1": 0.4, "C2": -0.59, "C4": -0.48, "C6": -0.05, "C8": -0.06, "C10": -0.46}, "work_function_eV": {"clean": 4.98, "with_it": 4.5}, "d_band_centre_of_the_bonded_atoms_when_clean_eV": 0.6, "largest_move_of_a_slab_atom_Å": 0.41, "wavenumbers_cm-1": "112 132 200 216 236 266 297 340 444 573 657 729 755 765 845 885 905 955 991 1005 1008 1059 1087 1144 1217 1232 1323 1501 2929 2959 2972 3077 3104", "poses_and_their_eV_above_it_on_the_structures_mesh": [["Si to 2 Nb and 3 Si; C to 1 Si (×2)", 0.0], ["Si to 2 Nb and 3 Si; C to 1 Si (×2)", 0.13], ["Si to 2 Nb and 3 Si; C to 1 Si (×2)", 0.25], ["Si to 2 Nb and 3 Si; C to 1 Si (×2)", 0.38]], "structure_Å": "Si1 0.00 0.00 0.39; C2 -1.11 -0.57 1.87; H3 -0.59 -0.42 2.83; C4 -1.42 -2.08 1.65; H5 -0.75 -2.75 2.21; C6 -2.85 -2.21 2.00; H7 -3.36 -3.17 2.07; C8 -3.44 -0.99 2.18; H9 -4.49 -0.84 2.42; C10 -2.50 0.12 1.92; H11 -2.55 0.96 2.63; Nb(s) -1.67 -0.38 -1.65; Nb(s) 1.36 -1.58 -1.21; Si(s) -0.89 2.06 -0.58; Si(s) 2.20 0.88 -0.39; Si(s) -1.03 -2.62 -0.27; Si(s) -3.19 0.96 0.18"}, "run_times": ["a search for a fragment's poses with the learned potential PET-MAD (98 atoms): 994 s on 16 vCPUs (Intel Xeon).", "relaxations with a learned potential, and not DFT (98 atoms): 22 s on one shared H100.", "rev-vdW-DF2 relaxation of a slab, 6 runs (87 to 98 atoms): 33 to 624 s each on 16 vCPUs (AMD EPYC, Intel Xeon).", "rev-vdW-DF2 single point on a slab, with a search for lower electronic states, 3 runs (87 to 98 atoms): 16 to 545 s each on 16 vCPUs (AMD EPYC, Intel Xeon).", "r²SCAN+rVV10 single point on a slab, with a search for lower electronic states, 2 runs (87 to 98 atoms): 89 to 149 s each on 16 vCPUs (AMD EPYC).", "optB88-vdW single point on a slab, with a search for lower electronic states, 2 runs (87 to 98 atoms): 48 to 54 s each on 16 vCPUs (AMD EPYC).", "RPBE single point on a slab, with a search for lower electronic states, 2 runs (87 to 98 atoms): 24 to 35 s each on 16 vCPUs (AMD EPYC).", "rev-vdW-DF2 force constants of an adsorbate by finite differences in the DFT code, 2 runs (98 atoms): 479 to 516 s each on 16 vCPUs (AMD EPYC)."]}